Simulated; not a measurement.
{"formula": "La3Ir4P4", "space_group": "Immm", "property": "relaxed structure and formation energy", "method": {"name": "r²SCAN", "program": "our DFT code", "known_error": "On compounds other than oxides and halides in our tests, it missed measured formation enthalpies by 0.06 eV per atom and volumes by 1.6% on average. Its competing phases and elements may have used any of our builds. Put on one zero, their energies agreed within 0.13 meV per atom in nine of ten, but about one magnetic run in fifty ended in another state."}, "notes": ["A learned potential took the relaxation's first steps, and DFT finished it. No distortion of lower symmetry was looked for, except any that an order of spins or orbitals brings, so the crystal may be unstable against one.", "The values with spin–orbit coupling rest on a further run, with no atom moved. All the others leave it out. In our tests on six compounds, our DFT code and VASP differed by 0.01 eV per atom on average in the coupling's effect on the formation energy.", "The hull is built from a list of measured and predicted phases of these elements, in the same method. Most of those were relaxed by a learned potential and then loosely by DFT, which in a few left the potential's cell as it was.", "In our tests the cohesive energies of 22 transition metals missed by 0.4 eV per atom on average, and a compound carries its elements' errors in proportion.", "The states at the Fermi level are averaged over about 0.1 eV.", "A label such as La1 counts that element's sites, in the structure's order.", "The formation energy is relative to double hcp La, fcc Ir and black P (measured enthalpies usually start from red P or else from white P, which lies higher).", "Our list of phases has no other structure of this formula, so none was compared."], "structure": {"cell": {"a": 4.104, "b": 4.115, "c": 24.385}, "sites": [["La", "2a", 0, 0, 0], ["La", "4j", 0.5, 0, 0.3549], ["Ir", "4i", 0, 0, 0.247], ["Ir", "4j", 0.5, 0, 0.0975], ["P", "4i", 0, 0, 0.4498], ["P", "4j", 0.5, 0, 0.1942]], "relaxed_in": "r²SCAN", "before_relaxation": {"source": "a calculated one from the Open Quantum Materials Database", "space_group": "Immm", "cell": {"a": 4.101, "b": 4.13, "c": 24.473}, "sites": [["La", "2a", 0, 0, 0], ["La", "4j", 0.5, 0, 0.3553], ["Ir", "4i", 0, 0, 0.2471], ["Ir", "4j", 0.5, 0, 0.0972], ["P", "4i", 0, 0, 0.4505], ["P", "4j", 0.5, 0, 0.1939]]}}, "values": {"formation_energy_eV_per_atom": -1.239, "energy_above_hull_meV_per_atom": 31, "cohesive_energy_eV_per_atom": 6.13, "band_gap_eV": 0.0, "states_at_fermi_level_per_eV_per_atom": 0.34, "unenhanced_sommerfeld_coefficient_mJ_per_K2_per_mol_of_atoms": 0.8, "density_g_per_cm3": 10.56, "volume_Å3_per_atom": 18.72, "magnetic_order": "none", "formation_energy_with_spin_orbit_eV_per_atom": -1.226, "band_gap_with_spin_orbit_eV": 0.0, "states_at_fermi_level_with_spin_orbit_per_eV_per_atom": 0.31, "dimensions_of_bonding": 3, "is_polar": false, "nearest_neighbours_Å": {"Ir–P": 2.36, "La–P": 3.09, "La–Ir": 3.13}, "neighbours": {"La1": "4 Ir at 3.14 Å and 8 P at 3.15 Å", "La2": "6 P (2 at 3.09 and 4 at 3.14 Å) and 8 Ir (4 at 3.13, 2 at 3.23 and 2 at 3.34 Å) [LaP₆ trigonal prism; 1 more P at 3.92 Å]", "Ir1": "4 P (2 at 2.42 and 2 at 2.51 Å), 4 Ir at 2.91 Å and 4 La (2 at 3.23 and 2 at 3.34 Å) [IrP₄ tetrahedron, angles 108 to 116°]", "Ir2": "3 P at 2.36 Å and 6 La (4 at 3.13 and 2 at 3.14 Å) [IrP₃ trigonal plane]", "P1": "2 Ir at 2.36 Å, 1 P at 2.45 Å and 6 La (2 at 3.09 and 4 at 3.15 Å)", "P2": "5 Ir (1 at 2.36, 2 at 2.42 and 2 at 2.51 Å) and 4 La at 3.14 Å"}, "lowest_mixture_of_other_formulas": [{"formula": "La4Ir8P7", "space_group": "P2_1/m", "share_of_atoms": 0.576, "formation_energy_eV_per_atom": -1.154, "structure_is_by_analogy": true}, {"formula": "LaIrP", "space_group": "P2_13", "share_of_atoms": 0.364, "formation_energy_eV_per_atom": -1.361, "structure_is_from": "Alexandria"}, {"formula": "LaP", "space_group": "Fm-3m", "share_of_atoms": 0.061, "formation_energy_eV_per_atom": -1.823, "structure_is_from": "the Materials Project"}], "energy_above_that_mixture_meV_per_atom": 31}, "notes_on_the_results": {"notes": ["Through its 8 P, La1 shares faces with 4 La, edges with 8 La and 4 Ir, and corners with 8 La and 8 Ir. Through its 6 P, La2 shares faces with 2 La, edges with 4 La and 8 Ir, and corners with 8 La (La–P–La 135 to 136°) and 8 Ir. Through its 4 P, Ir1 shares edges with 4 La and 4 Ir, and corners with 8 La and 8 Ir (Ir–P–Ir 110 to 125°). Through its 3 P, Ir2 shares edges with 6 La, and corners with 4 La and 6 Ir (Ir–P–Ir 121 to 125°).", "The relaxed crystal is itself among the listed phases, one from OQMD.", "No lower state came from starting with parallel spins."]}, "run_times": {"relaxation_and_ground_state": ["The learned potential PET-MAD, first guess at the structure, which DFT may not use (11 atoms): 13 s on 4 vCPUs (AMD EPYC).", "Our DFT code, r²SCAN single point, 4 runs (11 atoms): from 11 s (144 k-points, light settings) to 27 s (144 k-points, spin-polarised, light settings) on 4 vCPUs (AMD EPYC), summing to 70 s.", "Our DFT code, r²SCAN single point (11 atoms, 560 k-points): 10 s on 16 vCPUs (AMD EPYC).", "Our DFT code, r²SCAN relaxation (11 atoms, 200 k-points, 6 steps): 17 s on 16 vCPUs (AMD EPYC).", "Our DFT code, r²SCAN single point with band energies (11 atoms, 240 k-points, bands at 186 k-points): 18 s on 16 vCPUs (AMD EPYC).", "Our DFT code, r²SCAN single point with density of states (11 atoms, 147 k-points, 1,176-point k-mesh for the density of states): 15 s on 16 vCPUs (AMD EPYC).", "Our DFT code, r²SCAN+SOC single point with density of states (11 atoms, 147 k-points, 1,176-point k-mesh for the density of states): 47 s on 16 vCPUs (AMD EPYC).", "Together these used 34 vCPU-minutes."]}}